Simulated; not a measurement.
{"formula": "C4H8N10O2", "space_group": "P-1", "property": "band gap", "method": {"name": "HSE06, without phonons or spin–orbit coupling, but for the values that name the coupling", "program": "dft", "known_error": ""}, "values": {"band_gap_eV": 3.11, "gap_type": "direct", "valence_top_at": "Γ", "conduction_bottom_at": "Γ", "least_direct_gap_eV": 3.11, "band_gap_with_spin_orbit_eV": 3.11}, "structure": {"cell": {"a": 7.413, "b": 8.191, "c": 8.296, "alpha": 63.01, "beta": 72.63, "gamma": 82.6}, "sites": [["C", "2i", 0.022, 0.1757, 0.1916], ["C", "2i", 0.1247, 0.7576, 0.5636], ["C", "2i", 0.3343, 0.7688, 0.019], ["C", "2i", 0.4624, 0.696, 0.7784], ["H", "2i", 0.1094, 0.1918, 0.0548], ["H", "2i", 0.1613, 0.173, 0.7169], ["H", "2i", 0.1558, 0.3965, 0.6448], ["H", "2i", 0.2506, 0.7606, 0.1539], ["H", "2i", 0.2996, 1.0025, 0.4346], ["H", "2i", 0.4351, 0.3823, 0.7227], ["H", "2i", 0.4392, 0.1524, 0.786], ["H", "2i", 0.4593, 0.3071, 0.5582], ["O", "2i", 0.1745, 0.6793, 0.462], ["O", "2i", 0.4961, 0.6071, 0.6839], ["N", "2i", 0.0169, 0.2991, 0.2635], ["N", "2i", 0.1022, 0.9528, 0.6939], ["N", "2i", 0.118, 0.4552, 0.1915], ["N", "2i", 0.1894, 0.9142, 0.5447], ["N", "2i", 0.193, 0.2758, 0.7423], ["N", "2i", 0.2308, 0.4826, 0.0352], ["N", "2i", 0.3332, 0.6377, 0.9587], ["N", "2i", 0.3969, 0.2802, 0.6982], ["N", "2i", 0.4536, 0.8973, 0.8895], ["N", "2i", 0.466, 0.1449, 0.2606]], "relaxed_in": "r²SCAN+rVV10", "starting_structure": "a measured one from the Crystallography Open Database"}, "ground_state": {"method": "r²SCAN+rVV10", "program": "dft", "energy_above_hull_meV_per_atom": 317, "band_gap_eV": 2.17, "magnetic_order": "none"}, "notes_on_the_results": {"notes": ["Spin–orbit coupling doesn't change the gap in r²SCAN on this structure, and so is taken not to change HSE06's.", "The remaining notes are on the crystal's structure and ground state.", "Its volume ends 5% smaller than in the measured structure from which it began. The calculation leaves out thermal and zero-point expansion."]}, "run_times": {"this_property": ["HSE06 single point with band energies (48 atoms, 3×3×3 k-mesh, bands at 7 k-points): 26 s on 32 vCPUs (Intel Xeon).", "r²SCAN single point, 2 runs (48 atoms): 6 s (3×3×3 k-mesh) and 10 s (100 k-points) on 16 vCPUs (AMD EPYC).", "r²SCAN single point with band energies, 2 runs (48 atoms, 3×3×3 k-mesh): 6 s (bands at 7 k-points) and 16 s (bands at 116 k-points) on 16 vCPUs (AMD EPYC).", "r²SCAN+SOC single point with band energies (48 atoms, 3×3×3 k-mesh, with a search for the band edges over many further k-points): 12 s on 16 vCPUs (AMD EPYC).", "Together these used 27 vCPU-minutes.", "Of these, the runs added for a study of the band edges with spin–orbit coupling (methods run: r²SCAN, r²SCAN+SOC) used 13 vCPU-minutes.", "A calculation may also rest on runs that weren't added for it."]}}